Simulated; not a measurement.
{"fragment": "CCHCHCCO", "formula": "C5H2O", "face": "Pt(111)", "about": "Part of a network of reactions for the thermal atomic layer deposition of Pt on itself. The slab was cut from the crystal at rev-vdW-DF2's lattice (a = 3.954 Å), and is 6.8 Å thick, with its lowest 50% of atoms held. In rev-vdW-DF2's tests of this slab with Cl, CO and an adatom, a finer k-mesh than the energies' moved an energy of adsorption by up to 0.02 eV (1.5%), a wider cell (where the site was the same) by 0.03 eV (1.7%), and more held layers by 0.04 eV (2.7%), where the percentages are of those energies' mean size.", "method": "Plane-wave PAW DFT. rev-vdW-DF2 made the structures and vibrations, from starts that learned potentials proposed, and r²SCAN+rVV10, optB88-vdW and RPBE are single points on those structures. optB88-vdW is close kin to rev-vdW-DF2, so their agreement shows little, and RPBE has no dispersion, so it binds large fragments too weakly. A star marks what is adsorbed. Each fragment is alone in its cell on a clean face, where a film that grows is crowded and rough. Energies are electronic, with no zero-point energy unless they say so. The slab is Pt76, with its lowest 38 atoms held, in a cell of 1.29 nm² by 25 Å, with a dipole correction. Its k-mesh is 2×2 shifted for structures and 3×3 shifted for energies, which are extrapolated from a Gaussian smearing of 0.2 eV. Each energy had a search for lower electronic states. rev-vdW-DF2's also tested for a magnet, and the other methods have spin only where it found one. Free molecules and solids were relaxed in rev-vdW-DF2 too, in cells and meshes of their own, and each method has one cutoff for them and the slab. Atoms count as bonded within 1.22 times the sum of their covalent radii plus 0.1 Å, and hollows of different stacking aren't told apart. Wavenumbers are with the slab held still, so by the reduced mass the stretch of a bond to one of its atoms is too low, by up to about half where that atom is much the lighter.", "search": "The learned potential PET-MAD relaxed 112 starts, which were made by docking it at random sites. It then tried 96 changes to the lowest. Another learned potential relaxed 144 more starts. DFT relaxed 5 of the proposed structures.", "known_errors": ["Against 9 binding energies of H, O and small molecules on Ru, Rh and Ir, derived from measurements, the mean absolute error was 0.33 eV (29% of the mean size) in rev-vdW-DF2, 0.49 (43%) in r²SCAN+rVV10, 0.33 (29%) in optB88-vdW and 0.29 (25%) in RPBE. In rev-vdW-DF2, all of them were too strong. RPBE's error is mostly that of NH₃ and two alkanes, which it binds too weakly or not at all. In rev-vdW-DF2, 7 differences between them of over 0.2 eV (0.61 on average) were 25% off, and 100% had the right sign. So rev-vdW-DF2 missed our pass mark (0.2 eV and 25%, with differences under 50% off and 85% right in sign). Trends between faces are barely tested. No measured case had a halogen, a precursor or a large ligand, or was on Mo or a compound.", "A random 75 early fragments were searched again, about three times as hard and from another seed. In rev-vdW-DF2 that found a state over 0.1 eV lower (3% of a mean formation energy) in 6 of them, by at most 0.8 eV. The larger ones among them had had about 50 to 65 starts on PET-MAD, where later ones have 112."], "first_starts_that_became_something_else_on_PET-MAD": {"cyclo[C(CO)CCHCH]*": 2, "cyclo[C(O)CCHCHC]*": 1, "cyclo[CCCHCHCO]*": 1}, "formation_energy_eV": {"reaction": "5 CH4(g) + H2O(g) → CCHCHCCO* + 10 H2(g)", "rev-vdW-DF2": 5.95, "r²SCAN+rVV10": 6.48, "optB88-vdW": 6.0, "RPBE": 7.78, "range": "1.83 eV, 28% of their mean size (0.53 eV without RPBE)", "signs": "agree"}, "in_rev-vdW-DF2": {"bonded": "C to 3 Pt; C to 2 Pt; C to 1 Pt", "bonds_to_the_slab_Å": {"C1–Pt(s)": [1.95, 2.04, 2.05], "C6–Pt(s)": [2.1, 2.12], "C7–Pt(s)": [2.02]}, "own_bonds_Å": {"C1–C2": 1.44, "C2–H3": 1.09, "C2–C4": 1.38, "C4–H5": 1.09, "C4–C6": 1.45, "C6–C7": 1.47, "C7–O8": 1.2}, "bader_charge_e": -0.26, "bader_charges_e": {"C1": -0.23, "C2": 0.01, "H3": 0.09, "C4": 0.02, "H5": 0.09, "C6": -0.13, "C7": 0.94, "O8": -1.04}, "work_function_eV": {"clean": 5.95, "with_it": 5.57}, "d_band_centre_of_the_bonded_atoms_when_clean_eV": -2.18, "largest_move_of_a_slab_atom_Å": 0.22, "wavenumbers_cm-1": "70 111 186 265 278 349 356 388 459 503 571 684 733 741 890 944 1090 1111 1138 1345 1409 1723 3079 3097", "poses_and_their_eV_above_it_on_the_structures_mesh": [["C to 3 Pt; C to 2 Pt; C to 1 Pt", 0.0], ["C to 3 Pt; C to 2 Pt; C to 1 Pt", 0.02], ["C to 3 Pt; C to 1 Pt (×3); C to 2 Pt", 0.18], ["C to 3 Pt; C to 2 Pt; C to 1 Pt", 0.19]], "structure_Å": "C1 0.00 0.00 1.16; C2 0.52 0.37 2.46; H3 0.92 -0.38 3.15; C4 0.46 1.72 2.73; H5 0.78 2.16 3.67; C6 -0.07 2.56 1.68; C7 -0.80 3.81 1.97; O8 -1.00 4.39 2.99; Pt(s) -0.71 -1.50 0.15; Pt(s) -1.01 1.46 0.16; Pt(s) 1.70 0.25 0.05; Pt(s) 1.29 3.09 0.14; Pt(s) -1.39 4.31 0.11"}, "run_times": ["a search for a fragment's poses with the learned potential PET-MAD (84 atoms): 824 s on 16 vCPUs (AMD EPYC).", "relaxations with a learned potential, and not DFT (84 atoms): 20 s on one shared H100.", "rev-vdW-DF2 relaxation of a slab, 6 runs (76 to 84 atoms): 85 to 514 s each on 16 vCPUs (AMD EPYC, Intel Xeon).", "rev-vdW-DF2 single point on a slab, with a search for lower electronic states, 3 runs (76 to 84 atoms): 26 to 488 s each on 16 vCPUs (AMD EPYC).", "r²SCAN+rVV10 single point on a slab, with a search for lower electronic states, 2 runs (76 to 84 atoms): 201 to 219 s each on 16 vCPUs (AMD EPYC).", "optB88-vdW single point on a slab, with a search for lower electronic states, 2 runs (76 to 84 atoms): 106 to 190 s each on 16 vCPUs (AMD EPYC, Intel Xeon).", "RPBE single point on a slab, with a search for lower electronic states, 2 runs (76 to 84 atoms): 85 to 88 s each on 16 vCPUs (AMD EPYC, Intel Xeon).", "rev-vdW-DF2 force constants of an adsorbate by finite differences in the DFT code, 2 runs (84 atoms): 769 to 1,131 s each on 16 vCPUs (AMD EPYC, Intel Xeon)."]}